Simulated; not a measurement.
{"formula": "Ti2.5Nb2.5Te4", "space_group": "I4/m", "property": "random alloy", "of": {"alloy": "(Ti1-xNbx)5Te4", "x": 0.5}, "method": {"name": "r²SCAN on a special quasirandom cell of 54 atoms, at 0 K and without the entropy of mixing", "program": "The DFT code, and icet 4.0 for the arrangement", "known_error": "We have no test on such alloys, and in our tests on eight alloys of two metals, the mixing energy missed the measured or fitted one by 17 meV per atom on average, and by 48 in Cu–Au."}, "notes": ["Ti is spread evenly over 2 kinds of site, though real atoms may prefer one.", "The formation energy is relative to ω-Ti (lower in r²SCAN than its usual form), bcc Nb and trigonal Te."], "values": {"mixing_energy_meV_per_atom": -2.7, "interaction_parameter_eV_per_shared_site": -0.019, "formation_energy_eV_per_atom": -0.627, "net_spin_moment_μB_per_atom": 0.0, "density_g_per_cm3": 7.28, "volume_Å3_per_atom": 21.86, "volume_above_vegards_law_percent": -7.1}, "structure": {"cell": {"a": 10.268, "c": 3.732}, "sites": [[{"Ti": 0.5, "Nb": 0.5}, "2a", 0, 0, 0], [{"Ti": 0.5, "Nb": 0.5}, "8h", 0.3141, 0.3799, 0], ["Te", "8h", 0.0607, 0.2815, 0]], "relaxed_in": "r²SCAN", "starting_structure": "one between the relaxed Ti5Te4 and Nb5Te4, both begun in the structure of Ti5Te4, which is a measured one from the Crystallography Open Database"}, "ground_state": {"method": "r²SCAN", "program": "dft", "energy_above_hull_meV_per_atom": 42}, "notes_on_the_results": {"notes": ["Among measured and predicted phases the hull is of Ti4NbTe4 (I4/m) and Nb5Te4 (I4/m), and lies 45 meV per atom below the end members in this structure, from which the mixing energy is taken.", "The mixing energy takes the end members on the cell's own k-points, and would be −2.6 meV per atom with them on their usual meshes. In our tests on small cells of metals, the k-points left errors of up to 4 meV per atom in the mixing energy.", "The cell's spins were started in the antiferromagnetic order that was found for Ti5Te4. No other start was tried, so a lower state may exist, and a real alloy's spins may be disordered. The mixing energy is taken from each end member's own lowest state, which for Nb5Te4 has no moments.", "The cell ended with next to no moment.", "The structure is the supercell's average, in Ti5Te4's symmetry, and the atoms lie up to 0.11 Å from its sites. A learned potential took the relaxation's first steps, and DFT finished it."]}, "run_times": {"this_property": ["r²SCAN single point, 13 runs (9 atoms): from 6 s (192 k-points, light settings) to 36 s (160 k-points, spin-polarised, light settings) on 4 vCPUs (AMD EPYC), summing to 3.6 min.", "r²SCAN single point, 12 runs: from 7 s (9 atoms, 648 k-points) to 93 s (18 atoms, 324 k-points, spin-polarised) on 16 vCPUs (AMD EPYC), summing to 5.0 min.", "r²SCAN relaxation, 4 runs: from 7 s (9 atoms, 192 k-points, 5 steps) to 71 s (18 atoms, 96 k-points, spin-polarised, 8 steps) on 16 vCPUs (AMD EPYC), summing to 2.0 min.", "r²SCAN single point (18 atoms, 80 k-points, spin-polarised, light settings): 36 s on 16 vCPUs (AMD EPYC).", "r²SCAN single point with band energies (18 atoms, 324 k-points, bands at 292 k-points, spin-polarised): 1.9 min on 16 vCPUs (AMD EPYC).", "r²SCAN single point with density of states (18 atoms, 48 k-points, 384-point k-mesh for the density of states, spin-polarised): 43 s on 16 vCPUs (AMD EPYC).", "r²SCAN+SOC single point with density of states (18 atoms, 48 k-points, 384-point k-mesh for the density of states): 13 min on 16 vCPUs (AMD EPYC).", "The learned potential PET-MAD, first guess at the structure, which DFT may not use (9 atoms): 13 s on 4 vCPUs (AMD EPYC).", "r²SCAN single point, 14 runs (9 atoms): from 8 s (160 k-points, light settings) to 34 s (160 k-points, spin-polarised, light settings) on 4 vCPUs (AMD EPYC), summing to 3.3 min.", "r²SCAN single point, 13 runs: from 8 s (9 atoms, 648 k-points) to 3.5 min (54 atoms, 100 k-points) on 16 vCPUs (AMD EPYC), summing to 7.8 min.", "r²SCAN relaxation, 4 runs: from 8 s (9 atoms, 180 k-points, 3 steps) to 13 min (54 atoms, 36 k-points, spin-polarised, 5 steps) on 16 vCPUs (AMD EPYC), summing to 24 min.", "r²SCAN relaxation (9 atoms, 81 k-points, 8 steps): 15 s on 4 vCPUs (AMD EPYC).", "r²SCAN single point with band energies (9 atoms, 192 k-points, bands at 166 k-points): 11 s on 16 vCPUs (AMD EPYC).", "The learned potential PET-OMat, relaxations of the shaken end members, with the choice of their supercell (54 atoms): 32 s on 4 vCPUs (AMD EPYC).", "icet and the learned potential PET-OMat, search for a special quasirandom structure, and its relaxation to start DFT from (54 atoms): 43 s on 4 vCPUs (AMD EPYC).", "r²SCAN relaxation, unconverged (54 atoms, 36 k-points, spin-polarised, 6 steps): 17 min on 16 vCPUs (AMD EPYC).", "Together these used 20 vCPU-hours.", "Of these, the runs added for a random alloy's supercell (methods run: r²SCAN, a learned potential) used 16 vCPU-hours.", "A calculation may also rest on runs that weren't added for it.", "Its runs, timed or not, include those on its pure end members."]}}